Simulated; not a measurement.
{"formula": "GaTe", "space_group": "C2/m", "property": "an error bar on a formation energy", "method": {"name": "BEEF-vdW's ensemble, starting from the crystal as relaxed in r²SCAN+rVV10", "program": "VASP 6.6.1", "settings": {"compare": "elements"}, "run_in": "BEEF-vdW", "as_run": ["Energies in BEEF-vdW, by VASP. Each spread is one standard deviation over its ensemble of functionals, with the structures and densities held.", "The crystal was relaxed again in BEEF-vdW, and its volume grew by 12.8%."], "by_quantity": ["formation energy: BEEF-vdW, with its ensemble's spread"], "in_general": "The crystal, its elements and competing phases are relaxed in BEEF-vdW, which has an ensemble of variants (Wellendorff et al., 2012). All variants are GGAs with the same dispersion, so their spread misses shared errors. Of our 124 nonmagnetic compounds, 65% had a measured enthalpy within one spread. BEEF-vdW's formation enthalpies averaged 0.18 eV per atom too shallow for insulators, 0.12 for carbides, nitrides and borides, and about right for intermetallics. VASP gives the energies, their parts, forces and stresses, and ASE makes the ensemble's members from the parts. Our own scripts step the structures to their minima, take differences between phases, and work out the members' spread and shares."}, "notes": ["Energies in BEEF-vdW, by VASP. Each spread is one standard deviation over its ensemble of functionals, with the structures and densities held.", "It wasn't set against any competing phase."], "caution": "Some of these results are doubtful; see the notes after them.", "structure": {"cell": {"a": 17.595, "b": 4.084, "c": 10.542, "beta": 105.27}, "sites": [["Ga", "4i", 0.0629, 0, 0.0825], ["Ga", "4i", 0.2604, 0, 0.6987], ["Ga", "4i", 0.3623, 0, 0.5829], ["Te", "4i", 0.0409, 0, 0.3254], ["Te", "4i", 0.3395, 0, 0.3248], ["Te", "4i", 0.345, 0, 0.9481]], "relaxed_in": "r²SCAN+rVV10", "starting_structure": "a measured one from the Crystallography Open Database"}, "values": {"formation_energy_in_BEEF-vdW_in_eV_per_atom": "-0.382 (relaxed again to an a axis 7% longer than its ground state's)", "spread_of_the_formation_energy_over_BEEF-vdW's_ensemble_in_eV_per_atom": "0.056 (relaxed again to an a axis 7% longer than its ground state's)"}, "notes_on_the_results": {"notes": ["The crystal was relaxed again in BEEF-vdW, and its volume grew by 12.8%.", "Formation energy: −0.382 eV per atom, with a spread of 0.056, from α-Ga (space group Cmce) and trigonal Te (space group P3_121).", "In BEEF-vdW the crystal relaxed again to an a axis 7% longer than its ground state's. So a difference from a value for the ground state's structure may be partly the structure's."], "on_the_method": {"uncertainty_of_the_calculation": {"formation energy": "0.06 eV per atom"}}}, "run_times": {"this_calculation": ["VASP, BEEF-vdW single point (12 atoms, 15 k-points, light settings): 52 s on 16 vCPUs (AMD EPYC).", "The learned potential PET-OMat, finite-difference Hessian to precondition DFT's relaxation, 3 runs (12 atoms): 9 to 12 s each on 4 vCPUs (AMD EPYC), summing to 31 s.", "VASP, BEEF-vdW relaxation, 3 runs (12 atoms): from 2.8 min (15 k-points, 3 steps) to 4.2 min (15 k-points, 7 steps) on 16 vCPUs (AMD EPYC), summing to 11 min.", "VASP, BEEF-vdW single point with its error ensemble, 3 runs: from 13 s (3 atoms, 240 k-points) to 2.6 min (4 atoms, 1,440 k-points) on 16 vCPUs, summing to 4.3 min.", "Together these used 4.4 vCPU-hours."]}}